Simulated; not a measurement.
{"formula": "RbPaSe2S", "space_group": "P4/mmm", "property": "electric field gradients and quadrupole couplings", "method": {"name": "r²SCAN+rVV10", "program": "dft", "known_error": "In our tests on 74 crystals, 83 quadrupole couplings of various elements lay typically 10% from the measured ones, and within 25% four times in five, though small ones can be far off."}, "notes": ["The gradients are for atoms at rest. Vzz is the tensor's principal value of largest size. A coupling is the size of eQVzz/h, for the isotope's tabulated quadrupole moment Q (Stone, IAEA, INDC(NDS)-0833, 2021). The gradients are calculated with harder PAW data than usual, which can change the gradients at elements other than Pa by about a tenth.", "Spin–orbit coupling is left out, which can move the gradients at and beside Pa. In our tests it moved some heavy elements' by next to nothing, and Bi's in Bi₂Se₃ by over half.", "The remaining notes are on the crystal's structure and ground state.", "Few compounds of Pa have been made, so a missing competing phase is likelier than usual.", "With spin–orbit coupling a gap in r²SCAN+rVV10 is usually too narrow, so it needn't be nearer the real one than the gap without."], "caution": "The crystal's structure or ground state is in some doubt; see the notes after the results.", "structure": {"cell": {"a": 5.486, "c": 5.21}, "sites": [["Rb", "1a", 0, 0, 0], ["Pa", "1d", 0.5, 0.5, 0.5], ["Se", "2e", 0, 0.5, 0.5], ["S", "1c", 0.5, 0.5, 0]], "relaxed_in": "r²SCAN+rVV10", "starting_structure": "a calculated one from the Alexandria database"}, "values": {"sites": {"Rb": {"Vzz_1e21_V_per_m2": -0.35, "asymmetry": 0.0, "isotope": "87Rb", "quadrupole_coupling_size_MHz": 1.14, "highest_NQR_line_MHz": 0.569}, "Pa": {"Vzz_1e21_V_per_m2": -11.7, "asymmetry": 0.0, "Vzz_axis": "along c (towards a neighbouring S)"}, "Se": {"Vzz_1e21_V_per_m2": -1.89, "asymmetry": 0.53}, "S": {"Vzz_1e21_V_per_m2": -1.35, "asymmetry": 0.0, "isotope": "33S", "quadrupole_coupling_size_MHz": 2.27, "highest_NQR_line_MHz": 1.14}}}, "ground_state": {"method": "r²SCAN+rVV10", "program": "dft", "energy_above_hull_meV_per_atom": 8, "magnetic_order": "none"}, "notes_on_the_results": {"notes": ["The remaining notes are on the crystal's structure and ground state.", "At its size, the gap in r²SCAN+rVV10 is typically 20 to 40% too narrow, by our tests, and can be under half the real one."]}, "run_times": {"this_property": ["r²SCAN+rVV10 single point with electric field gradients (5 atoms, 250 k-points, 800 eV cutoff): 88 s on 4 vCPUs (Intel Xeon)."]}}